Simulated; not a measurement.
{"formula": "Gd2Cu(SO4)2(TeO3)2", "space_group": "P-1", "property": "orbital make-up of the electronic states", "method": {"name": "r²SCAN+U (U = 3 eV on Cu), with Löwdin's projections of the states", "program": "our DFT code", "known_error": "In our tests on eleven compounds of Cr to Ni, VASP's U, which acts on other orbitals than our DFT code's, gave the d states 1 to 9 points more of the valence edge, in one made the lowest empty state another band's, and moved the d states' centre up by up to 0.4 eV and the anion's p down by up to 0.6 in the five where those were compared, while another choice of orbitals often changes a share by 10 to 60% of itself."}, "notes": ["Our DFT code projects the states on free atoms' orbitals, made orthogonal by Löwdin's method, and our own script averages over energy, so counts and shares are approximate.", "A shell's centre is the mean energy of the middle 80% of its filled states, over all its element's atoms, and its marks are the means around their 10% and 90% points. Its count includes its share of the bonds, so a formally empty shell has one too.", "What a shell has below the lowest energy that is counted, as in the 2s bands of N, O and F, is left out, so its count can be short.", "r²SCAN puts Gd's filled 4f states about 3 eV too high, and its empty ones too low.", "Energies are from the valence-band top, and states are counted down to −12 eV, or −17 for Te 5s. A shell may have gaps between its marks, so its centre is a mean and needn't be a level. Weight in a distant band can pull a mark far out, and the centre too.", "The U lowers the filled states of the shell that it acts on and raises the empty ones, so these figures depend on its size.", "The shares of the highest filled and the lowest empty state are means over any states that are degenerate with them. Those within 0.3 eV can differ, since a flatter band nearby can outweigh that state.", "The rest of the states lies in shells that aren't named, such as most elements' outer s, or in no orbital, as between the atoms. Most metals' empty p shells aren't projected on, so their neighbours' counts and shares take in part of that weight.", "The d shell of Gd is wide enough to take in part of the neighbours' states, so its weight in the filled states can be too high.", "These states are calculated without spin–orbit coupling, which would split Gd 4f and Te 5p.", "The remaining notes are on the crystal's structure and ground state.", "In our tests on ten oxides and oxychlorides of divalent Cu, the gap in r²SCAN with a U missed measured ones by 0.4 eV on average, and was from 1.0 too narrow to 0.4 too wide.", "r²SCAN+U can choose the wrong magnetic order, or give one to a crystal that really has none."], "caution": "The crystal's structure or ground state is in some doubt; see the notes after the results.", "structure": {"cell": {"a": 5.196, "b": 7.909, "c": 8.196, "alpha": 62.34, "beta": 74.11, "gamma": 85.33}, "sites": [["Gd", "2i", 0.0688, 0.2503, 0.5198], ["Cu", "1a", 0, 0, 0], ["Te", "2i", 0.4914, 0.7299, 0.1512], ["S", "2i", 0.2547, 0.7459, 0.7531], ["O", "2i", 0.1376, 0.747, 0.9361], ["O", "2i", 0.1465, 0.584, 0.7437], ["O", "2i", 0.1794, 0.9194, 0.5944], ["O", "2i", 0.2534, 0.928, 0.1543], ["O", "2i", 0.258, 0.5614, 0.3865], ["O", "2i", 0.2717, 0.1865, 0.7593], ["O", "2i", 0.4516, 0.2611, 0.2816]], "relaxed_in": "r²SCAN+U (U = 3 eV on Cu)", "starting_structure": "a measured one from the Crystallography Open Database"}, "values": {"filled_shells": {"Gd 5d": {"electrons_per_atom": 1.1, "centre_eV": -3.64, "lower_mark_eV": -7.5, "upper_mark_eV": -1.2}, "Gd 4f": {"electrons_per_atom": 7.1, "centre_eV": -2.85, "lower_mark_eV": -3.2, "upper_mark_eV": -2.4}, "Cu 3d": {"electrons_per_atom": 9.2, "centre_eV": -3.0, "lower_mark_eV": -5.3, "upper_mark_eV": -0.9}, "Te 5s": {"electrons_per_atom": 1.4, "centre_eV": -7.93, "lower_mark_eV": -9.8, "upper_mark_eV": -1.0}, "Te 5p": {"electrons_per_atom": 1.9, "centre_eV": -4.04, "lower_mark_eV": -5.8, "upper_mark_eV": -1.0}, "S 3p": {"electrons_per_atom": 1.2, "centre_eV": -6.59, "lower_mark_eV": -7.1, "upper_mark_eV": -4.4}, "O 2p": {"electrons_per_atom": 4.9, "centre_eV": -2.95, "lower_mark_eV": -6.7, "upper_mark_eV": -0.8}}, "shares_within_0.3_eV_of_the_valence_band_top_percent": {"O 2p": 69, "Cu 3d": 26, "Gd 5d": 1, "the rest": 3}, "shares_within_0.3_eV_of_the_conduction_band_bottom_percent": {"Cu 3d": 67, "O 2p": 25, "Te 5p": 2, "Gd 5d": 1, "the rest": 5}, "shares_of_the_highest_filled_state_percent": {"O 2p": 79, "Cu 3d": 17, "Gd 5d": 1, "the rest": 2}, "shares_of_the_lowest_empty_state_percent": {"Cu 3d": 68, "O 2p": 21, "Te 5p": 3, "Gd 5d": 1, "Gd 4f": 1, "the rest": 6}, "other_spins_edge_below_the_valence_band_top_eV": 0.14, "other_spins_edge_above_the_conduction_band_bottom_eV": 1.97, "top_and_bottom_have_opposite_spins": true}, "ground_state": {"method": "r²SCAN+U", "program": "our DFT code", "energy_above_hull_meV_per_atom": 0, "magnetic_order": "ferromagnetic", "kind_of_order_is_decided_in_this_method": false}, "notes_on_the_results": {"notes": ["The remaining notes are on the crystal's structure and ground state.", "The magnetic order is undecided, since the lowest states are too close to rank with confidence.", "The gap depends on the order: in r²SCAN+U and on the same k-points, another state, with opposed spins and no net moment, has a gap that is 0.26 eV wider.", "The electrons with a U may settle in several states, and this is the lowest that a search found in this cell."]}, "run_times": {"this_property": ["Our DFT code, r²SCAN+U single point with density of states (21 atoms, 80 k-points, 704-point k-mesh for the density of states, spin-polarised): 6.0 min on 16 vCPUs (AMD EPYC)."]}}